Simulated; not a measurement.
{"formula": "YCo2", "space_group": "Fd-3m", "property": "magnetic ground state among collinear orders", "method": {"name": "r²SCAN", "program": "our DFT code", "known_error": "On metals of V to Ni other than oxides and halides in our tests, it told rightly whether a magnet has a net moment or is an antiferromagnet in 82 of 96, made strong magnets' net moments 14% too large on average, and gave moments to 13 of 22 that have no magnetic order. Its competing phases and elements may have used any of our builds. Put on one zero, their energies agreed within 0.13 meV per atom in nine of ten, but about one magnetic run in fifty ended in another state."}, "notes": ["The moments are spins alone, and a site's is that within a sphere whose radius is about 0.4 of its atom's shortest bond.", "Moments that are too large can reverse the polarisation's sign, as they do in iron.", "r²SCAN puts the magnetic metals Cr, Fe and Co too low in energy beside many of their compounds, so one that has been made can seem unstable, most of all where that element is among its competing phases.", "In our tests r²SCAN made most magnetic metals' net moments too large, a few by over half. A weak moment can be several times too large, and even a large one may not be real."], "caution": "Some of these results are doubtful; see the notes after them.", "structure": {"origin_choice": 2, "cell": {"a": 7.174}, "sites": [["Y", "8a", 0.125, 0.125, 0.125], ["Co", "16d", 0.5, 0.5, 0.5]], "relaxed_in": "r²SCAN", "starting_structure": "a measured one from the Crystallography Open Database"}, "values": {"magnetic_order": "ferromagnetic", "kind_of_order_is_decided_in_this_method": true, "net_moment_μB_per_formula_unit": 2.0, "magnetisation_T": 0.5, "site_moments_μB": {"Y": -0.33, "Co": 1.47}, "spin_polarisation_at_fermi_level_percent": -75, "list_of_orders": [{"order": "parallel spins", "energy_meV_per_magnetic_atom": 0}, {"order": "spins opposed in 1/4 of the Co–Co pairs at 2.54 Å and half at 4.39 Å", "energy_meV_per_magnetic_atom": 75}, {"order": "spins opposed in 1/3 of the Co–Co pairs at 2.54 Å and 2/3 at 4.39 Å", "energy_meV_per_magnetic_atom": 120}, {"order": "spins opposed in 2/3 of the Co–Co pairs at 2.54 Å and 2/3 at 4.39 Å (1.1 μB on Co)", "energy_meV_per_magnetic_atom": 169}]}, "measured": ["Measurements find no magnetic order (an exchange-enhanced Pauli paramagnet; quoted by Wasilewski et al., arXiv:1908.02649, 2019).", "Measured on YCo2 (amorphous): saturation moment per atom 1.07 μB (approximate, moment per Co atom).", "Measured on YCo2 (amorphous): saturation moment per atom 1.07 μB (per Co atom, extrapolated to 0 K)."], "ground_state": {"method": "r²SCAN", "program": "our DFT code", "energy_above_hull_meV_per_atom": 51}, "repeats": [{"of": "relaxation and ground state", "report": ["VASP relaxed YCo₂ again in r²SCAN, from our DFT code's structure but with its own starting spins, with VASP's own PAW files and energies of the elements. Our DFT code's values are in brackets.", "It has space group Fd-3m, with a = 7.177 Å (7.174 Å).", "Formation energy: −0.081 eV per atom (−0.083).", "Volume: 15.40 Å³ per atom (15.38).", "Gap: 0.00 eV (0.00).", "Net moment: 2.04 μB per formula unit (2.00).", "Largest site moment: 1.49 μB (1.47).", "Magnetism: ferromagnetic, with a net moment of 2.04 μB per formula unit (μ₀M = 0.514 T). The moments within atomic spheres, whose radii are about 0.4 of each atom's shortest bond and so grow with it, are Y −0.33, Co 1.49 μB. The opposed moments on Y are too small to count in the order's name, and over 0.5 μB they would make it ferrimagnetic.", "This is the lowest state found from seven collinear starts. On the structure relaxed from parallel spins, rougher runs with fewer k-points give the states these energies in meV per Co, by the share of Co–Co pairs that are opposed: parallel, 0; 1/4 at 2.54 Å and half at 4.39 Å, +75; 1/3 at 2.54 Å and 2/3 at 4.39 Å, +121; 2/3 at 2.54 Å and 2/3 at 4.39 Å (1.1 μB on Co), +170. With each relaxed and with the full k-points, the best other state lies 35 meV per Co higher. The list leaves out further states, from +208 up.", "The best other state, which lay at +75 meV per Co in the rougher runs, has relaxed into a structure that differs from this one by a strain of up to 7.2% and shifts of up to 0.09 Å. A start with parallel spins that is relaxed from there reaches no clearly lower form."], "run_times": {"this_calculation": ["VASP, r²SCAN single point, 11 runs: from 63 s (6 atoms, 7×7×7 k-mesh, light settings) to 19 min (12 atoms, 216 k-points, spin-polarised, light settings) on 4 vCPUs, summing to 63 min.", "VASP, r²SCAN single point, 2 runs (12 atoms, 256 k-points, spin-polarised): 7.9 min (light settings) and 11 min on 16 vCPUs.", "The learned potential PET-OMat, finite-difference Hessian to precondition DFT's relaxation, 9 runs: from 11 s to 15 s (both of those: 12 atoms) on 4 vCPUs (AMD EPYC), summing to 2.0 min.", "VASP, r²SCAN relaxation, 9 runs (spin-polarised): from 2.2 min (6 atoms, 200 k-points, 1 step) to 47 min (12 atoms, 108 k-points, 6 steps) on 16 vCPUs, summing to 2.5 h.", "VASP, r²SCAN single point with band energies (6 atoms, 8×8×8 k-mesh, bands at 68 k-points, spin-polarised): 7.2 min on 16 vCPUs (AMD EPYC).", "Together these used 51 vCPU-hours."]}}], "notes_on_the_results": {"notes": ["By their coarse meshes of k-points, the list's energies can be several meV off.", "The polarisation is averaged over about 0.1 eV, and is negative since it favours the minority spin.", "The opposed moments on Y are too small to count in the order's name, and over 0.5 μB they would make it ferrimagnetic.", "This is the lowest state found from seven collinear starts. The list's distances and energies, per Co, are from rougher runs with fewer k-points, on the structure relaxed from parallel spins. With the two compared states relaxed and with the full k-points, the best other state lies 35 meV per Co higher. The list leaves out further states, from +205 up.", "The best other state, which lay at +75 meV per Co in the rougher runs, has relaxed into a structure that differs from the ground state's by a strain of up to 6.9% and shifts of up to 0.08 Å. A start with parallel spins that is relaxed from there reaches no clearly lower form."]}}